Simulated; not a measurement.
{"formula": "C16H13N3O", "space_group": "Pc", "property": "refractive index and optical absorption", "method": {"name": "r²SCAN+rVV10 by independent particles, moved to HSE06's gap, without excitons, local fields, phonons or spin–orbit coupling", "program": "dft", "known_error": "In our tests on three crystals of molecules or rare-gas atoms the refractive index was 6 to 9% too high, partly because their relaxed cells are denser than the measured ones."}, "notes": ["Local fields, which are strong in a molecule or a molecular ion, would lower the index most along its bonds, and can halve the birefringence, though they hardly changed a carbonate's.", "The onsets rest on HSE06's gap, which is too narrow in such crystals, and leave out excitons, which lower a real edge and so take back much of that error, or reverse it. In our two tests, that gap lay 0.3 and 0.4 eV above the measured edge of absorption.", "Coordinates of k are in the reciprocal axes of the conventional cell.", "The remaining notes are on the crystal's structure and ground state.", "In a crystal of molecules, the gap in r²SCAN+rVV10 was typically 35 to 45% narrower than by G₀W₀ in our tests."], "structure": {"cell": {"a": 12.252, "b": 4.574, "c": 10.827, "beta": 97.31}, "sites": [["C", "2a", 0, 0.0193, 0], ["C", "2a", 0.005, 0.4638, 0.7498], ["C", "2a", 0.0444, 0.3366, 0.3443], ["C", "2a", 0.1097, 0.0859, 0.0261], ["C", "2a", 0.1576, 0.2656, 0.3752], ["C", "2a", 0.189, 0.0578, 0.465], ["C", "2a", 0.312, 0.2547, 0.2541], ["C", "2a", 0.4647, 0.3243, 0.1304], ["C", "2a", 0.4823, 0.4603, 0.0194], ["C", "2a", 0.5365, 0.1056, 0.1806], ["C", "2a", 0.571, 0.3792, 0.9591], ["C", "2a", 0.6243, 0.0247, 0.1185], ["C", "2a", 0.6425, 0.1598, 0.0078], ["C", "2a", 0.8229, 0.4403, 0.2969], ["C", "2a", 0.8941, 0.4144, 0.7248], ["C", "2a", 0.9651, 0.1946, 0.4098], ["H", "2a", 0.0617, 0.3513, 0.6968], ["H", "2a", 0.1362, 0.2526, 0.0943], ["H", "2a", 0.2356, 0.3715, 0.8037], ["H", "2a", 0.2753, 0.0041, 0.4882], ["H", "2a", 0.3642, 0.3539, 0.6928], ["H", "2a", 0.4272, 0.3665, 0.4822], ["H", "2a", 0.5241, 0.0027, 0.2678], ["H", "2a", 0.584, 0.4907, 0.8738], ["H", "2a", 0.6792, 0.1467, 0.6574], ["H", "2a", 0.7112, 0.0913, 0.9604], ["H", "2a", 0.7348, 0.4788, 0.279], ["H", "2a", 0.861, 0.2679, 0.6507], ["H", "2a", 0.9382, 0.1314, 0.0457], ["O", "2a", 0.3166, 0.0157, 0.7562], ["N", "2a", 0.2363, 0.4066, 0.3118], ["N", "2a", 0.3777, 0.4258, 0.1923], ["N", "2a", 0.8556, 0.2526, 0.386]], "relaxed_in": "r²SCAN+rVV10", "starting_structure": "a measured one from the Crystallography Open Database"}, "values": {"refractive_index_at_long_wavelengths": 1.87, "electronic_permittivity": 3.48, "refractive_index_at_589_nm": 1.94, "refractive_index_at_589_nm_by_polarisation": {"along b": 1.84, "at 22° from c": 1.86, "at 15° from a": 2.1}, "birefringence_at_long_wavelengths": 0.211, "birefringence_at_589_nm": 0.258, "abbe_number": 15, "onset_of_direct_absorption_at_1_per_μm_eV": 3.46, "onset_above_band_gap_eV": 0.04, "onset_of_direct_absorption_at_10_per_μm_eV": 3.7, "direct_absorption_at_589_nm_per_μm": 0, "efficiency_of_an_ideal_solar_cell_0.5_μm_thick_by_direct_absorption_percent": 1.4}, "ground_state": {"method": "r²SCAN+rVV10", "program": "dft", "energy_above_hull_meV_per_atom": 173, "magnetic_order": "none"}, "notes_on_the_results": {"notes": ["Every transition is moved up by 0.76 eV, which makes the least direct gap 3.46 eV, as in HSE06. The band gap in HSE06 is 3.41 eV, and without phonons nothing is absorbed between the two.", "The transition across r²SCAN+rVV10's least direct gap, at the zone-boundary point k = (0.5, 0, 0), is weak: its Kane energy 2|p|²/m is 0.38 eV, as a mean over polarisations. The first transition at that point whose mean Kane energy is 1 eV or more lies 1.44 eV higher.", "Some polarisation reaches 1 per μm at 3.46 eV, and at 3.68 eV all of them do, a spread of 0.23 eV. The first polarisation lies at 26° from a and the last at 41° from c, 83° apart.", "Up to 10 eV, the mean ε₂, smoothed by 0.1 eV, has peaks of 1.7 at 4.0 eV, 6.7 at 5.0 eV and 1.7 at 8.3 eV.", "The remaining notes are on the crystal's structure and ground state.", "Its volume ends 7% smaller than in the measured structure from which it began. The calculation leaves out thermal and zero-point expansion."]}, "run_times": {"this_property": ["HSE06 single point with band energies (66 atoms, 18 k-points, bands at 7 k-points): 28 s on 32 vCPUs (AMD EPYC).", "r²SCAN+rVV10 single point with independent-particle optics (66 atoms, 30 k-points, 250 bands, k·p interpolation between the k-points): 42 s on 16 vCPUs (AMD EPYC).", "r²SCAN+rVV10 single point with independent-particle optics (66 atoms, 30 k-points, 1 k-point for the optics, 90 empty bands): 50 s on 16 vCPUs (Intel Xeon).", "Together these used 39 vCPU-minutes."]}}